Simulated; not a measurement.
{"formula": "C8H17Cl4N3O4Sn", "space_group": "Ima2", "property": "Bader charges", "method": {"name": "r²SCAN+rVV10, with Bader's analysis of the density", "program": "our DFT code", "known_error": "In our tests on over 100 crystals, our DFT code's and VASP's mean charges of an element differed by 0.01 e in the median, and by about 0.3 e at most, in perchlorates, where our DFT code's match a calculation with all the electrons."}, "notes": ["Sites are numbered by element in the order of the structure's list, and are given only where an element's atoms differ by 0.05 e or more.", "A Bader charge is not an oxidation state: in a salt it's usually smaller, and in an alloy it also counts how the atoms share the space.", "Our own script averages the atoms' charges, and gives any maximum of the density on a bond between two like atoms of a non-metal or metalloid to those atoms.", "The values leave out spin–orbit coupling.", "The remaining notes are on the crystal's structure and ground state.", "In a crystal of molecules, the gap in r²SCAN+rVV10 was typically 35 to 45% narrower than by G₀W₀ in our tests."], "structure": {"cell": {"a": 13.884, "b": 9.837, "c": 11.836}, "sites": [["N", "4b", 0.25, 0.0985, 0], ["N", "8c", 0.0731, 0.6025, 0.0566], ["H", "4b", 0.25, 0.2013, 0.0178], ["H", "8c", 0.0454, 0.1421, 0.4526], ["H", "8c", 0.0456, 0.1424, 0.6605], ["H", "8c", 0.0598, 0.5949, 0.2347], ["H", "8c", 0.0604, 0.5945, 0.8795], ["H", "8c", 0.0948, 0.703, 0.057], ["H", "8c", 0.1051, 0.137, 0.9593], ["H", "8c", 0.1358, 0.5429, 0.0573], ["H", "8c", 0.1713, 0.0628, 0.8486], ["Sn", "4b", 0.25, 0.513, 0.6659], ["C", "8c", 0.016, 0.5734, 0.1604], ["C", "8c", 0.016, 0.5732, 0.953], ["C", "8c", 0.1192, 0.5748, 0.4758], ["C", "8c", 0.1606, 0.0618, 0.94], ["O", "8c", 0.0588, 0.6315, 0.4175], ["O", "8c", 0.1487, 0.6253, 0.5715], ["Cl", "4b", 0.25, 0.0878, 0.5768], ["Cl", "4b", 0.25, 0.6855, 0.8066], ["Cl", "8c", 0.1221, 0.1268, 0.2347]], "relaxed_in": "r²SCAN+rVV10", "starting_structure": "a measured one from the Crystallography Open Database"}, "values": {"mean_charges_e": {"N": -1.15, "H": 0.21, "Sn": 2.31, "C": 0.64, "O": -1.25, "Cl": -0.65}, "charges_of_unlike_sites_e": {"N1": -1.19, "N2": -1.13, "H1": 0.47, "H2": 0.07, "H3": 0.08, "H4": 0.13, "H5": 0.11, "H6": 0.5, "H7": 0.11, "H8": 0.49, "H9": 0.09, "C1": 0.26, "C2": 0.29, "C3": 1.72, "C4": 0.28, "Cl1": -0.76, "Cl2": -0.61, "Cl3": -0.62}, "mean_basin_volumes_Å3": {"N": 11.0, "H": 5.1, "Sn": 11.6, "C": 7.3, "O": 16.6, "Cl": 35.6}}, "ground_state": {"method": "r²SCAN+rVV10", "program": "our DFT code", "energy_above_hull_meV_per_atom": 160, "magnetic_order": "none"}, "run_times": {"this_property": ["Our DFT code, r²SCAN+rVV10 single point with Bader charges (74 atoms, 48 k-points): 84 s on 16 vCPUs (Intel Xeon)."]}}